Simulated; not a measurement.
{"formula": "Ba2SrWO6", "space_group": "R-3", "property": "point defect", "of": {"defect": "K on Ba's site"}, "method": {"name": "DD-RSH-CAM supercell at one k-point, with the atoms held where r²SCAN left them after a search in PBEsol, and corrected for its size", "program": "VASP 6.6.1, with our DFT code for the band gap and the permittivities, and pydefect 0.10.1 for the correction", "known_error": "Four deep acceptors' levels were 0.4 to 1.2 eV deeper than measured."}, "notes": ["Charges from +1 to −1 were calculated, in a supercell of 60 atoms whose images lie 10.4 Å apart. There, at one mean-value k-point, away from Γ, VASP relaxed nine defect structures with PBEsol, and then, with r²SCAN, the best at each charge that the defect held. A relaxation stops, often at its first step in the second functional, once it is predicted to gain under 4 meV more in the first or 8 meV in the second, and that gain is counted. One that runs out of steps may have up to 50 meV left. The size correction (after Kumagai and Oba) uses a static permittivity of 21 to 43 by axis.", "This K has no valence electron left to give once the defect's charge is −1, so at +1 the further holes are on the host's atoms. Only the nearest neighbours are listed, so longer bonds may be left out.", "The remaining notes are on the crystal's structure and ground state.", "In a wide-gap oxide of Ti, V, Nb, Ta, Mo or W, the gap in r²SCAN is typically 0 to 15% below the measured edge of absorption, by our tests."], "caution": "Some of these results are doubtful; see the notes after them.", "values": {"host_band_gap_eV": 5.75, "stable_charges": [1, -1], "further_charges_may_be_stable": true, "transition_levels": [{"charges": "+1/-1", "above_valence_band_eV": 2.05, "below_conduction_band_eV": 3.69}]}, "structure": {"cell": {"a": 6.125, "c": 14.634}, "sites": [["Ba", "6c", 0, 0, 0.2525], ["Sr", "3a", 0, 0, 0], ["W", "3b", 0, 0, 0.5], ["O", "18f", 0.0444, 0.4612, 0.2426]], "relaxed_in": "r²SCAN", "starting_structure": "a calculated one from the Materials Project"}, "ground_state": {"method": "r²SCAN", "program": "our DFT code", "energy_above_hull_meV_per_atom": 0, "magnetic_order": "none"}, "notes_on_the_results": {"notes": ["VASP then ran DD-RSH-CAM on three of the defect's structures and on the perfect cell, with the atoms held. Those are the states that were stable in r²SCAN or might become so, and the hybrid hasn't tested any other charge. The valence-band top is the perfect cell's highest level, moved by r²SCAN's step from its k-point to the true top, and the gap of 5.7 eV is DD-RSH-CAM's by our DFT code. These values leave out spin–orbit coupling, which narrows the ground state's gap by 0.02 eV. DD-RSH-CAM's share of exact exchange falls from 100% at short range to 24% at long range, which is the inverse of the crystal's electronic permittivity, and is half way between at 0.3 Å. Where a band edge is made of d levels whose shell isn't full, DD-RSH-CAM's gap can be far too wide: by 1 to 3 eV in the monoxides from MnO to NiO (Liu et al., 2020, J. Phys.: Condens. Matter 32, 015502). In our tests it is 0.7 eV too wide in TiO₂, whose shell is empty, and in LiCoO₂, whose cobalt has no moment, it is 6.5 eV where HSE06 gives 4.2.", "As the Fermi level rises through the gap, the defect's charge goes from +1 to −1. (+1/−1) lies 2.05 eV above the valence-band top and 3.69 eV below the conduction-band bottom. It takes more than one electron at once, but there the charge 0 lies 0.08 eV higher, so near that a negative U isn't shown.", "Counting from the valence-band top, the study from r²SCAN's energies, in HSE06's gap of 4.4 eV, has (+1/0) unsettled at 0.84 eV; (0/−1) at 1.16 eV. That puts (0/−1) 3.27 eV below HSE06's conduction-band bottom. That study's energy at a charge of 0 isn't plain r²SCAN's, whose self-interaction tends to spread a carrier. The trapped hole's energy is taken from its orbital, as calculated in the same structure without that carrier.", "At a charge of −1, it has 10 O at 2.81 to 3.43 Å, where Ba had 10 O at 2.70 to 3.45 Å. At a charge of +1, it has 9 O at 2.68 to 3.14 Å, where Ba had 9 O at 2.70 to 3.12 Å (of which 1 O is now 3.37 Å away), and lies 0.3 Å off the site, and one O atom has moved 0.8 Å towards the defect's site, and two O have formed a bond of 1.50 Å.", "At a charge of +1, DD-RSH-CAM leaves a force of 1.0 eV/Å, net of any in the perfect cell, on an atom, so that state might gain up to some tenths of an eV by relaxing. With self-interaction taken out, the study in r²SCAN traps a hole 1.16 eV from the valence-band top, at a charge of 0. Methods can differ by half an eV or more on such a carrier, even on one structure.", "Another form of this crystal is 1 meV per atom lower, so this one may be unstable to a distortion that this supercell can't hold."]}, "run_times": {"this_property": ["Our DFT code, r²SCAN DFPT permittivity and Born charges with their ground state (10 atoms, 4×4×4 k-mesh, further k-points of its own for the field's response): 8 s on 16 vCPUs (AMD EPYC).", "Our DFT code, RPA@r²SCAN dielectric matrix at one q-point with its ground state (10 atoms, 4 k-points, 661 empty bands, 150 eV screening cutoff): 9 s on 16 vCPUs (AMD EPYC).", "Our DFT code, DD-RSH-CAM single point (10 atoms, 3×3×3 k-mesh): 16 s on 16 vCPUs (AMD EPYC).", "Our DFT code, DD-RSH-CAM's screened stand-in single point with band energies (10 atoms, 3×3×3 k-mesh, bands at 2 k-points): 30 s on 16 vCPUs (AMD EPYC).", "Our DFT code, r²SCAN single point (10 atoms, 4×4×4 k-mesh): 7 s on 4 vCPUs (AMD EPYC).", "Our DFT code, HSE06 single point with band energies (10 atoms, 3×3×3 k-mesh, bands at 2 k-points): 21 s on 16 vCPUs (AMD EPYC).", "Our DFT code, r²SCAN single point with band energies (10 atoms, 5×5×5 k-mesh, bands at 4 k-points): 6 s on 4 vCPUs (AMD EPYC).", "Our DFT code, r²SCAN DFPT Γ-point phonons, permittivity and Born charges with their ground state (10 atoms, 4×4×4 k-mesh, further k-points of its own for the field's response): 17 s on 16 vCPUs (AMD EPYC).", "pydefect, finite-size charge corrections, 19 runs: 2 to 3 s each on 4 vCPUs, summing to 48 s.", "Its runs, timed or not, include those on the perfect crystal, and the semilocal search for the defect's structures."]}}